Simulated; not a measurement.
{"formula": "CaYZn10", "space_group": "Pmmm", "property": "orbital make-up of the electronic states", "method": {"name": "r²SCAN, with Löwdin's projections of the states", "program": "our DFT code", "known_error": "In our tests on 61 crystals, our DFT code and VASP agreed within 0.05 eV on a centre and 1 point on a share nine times in ten, but another choice of orbitals often changes a share by 10 to 60% of itself, and typically moves a centre by 0.1 eV, or by 0.3 for an early metal's d and 0.7 for a metal's p."}, "notes": ["Our DFT code projects the states on free atoms' orbitals, made orthogonal by Löwdin's method, and our own script averages over energy, so counts and shares are approximate.", "A shell's centre is the mean energy of the middle 80% of its filled states, over all its element's atoms, and its marks are the means around their 10% and 90% points. Its count includes its share of the bonds, so a formally empty shell has one too.", "In our tests against measurement (in arXiv:1505.05245 and arXiv:2007.11150), r²SCAN put the d states of Zn and Cd 1.6 to 3.2 eV too high.", "Energies are from the Fermi level, and states are counted down to −17 eV. A shell may have gaps between its marks, so its centre is a mean and needn't be a level. Weight in a distant band can pull a mark far out, and the centre too.", "Densities of states are of both spins, and are converged to about 5%, except beside narrow peaks and in dips. Those at the Fermi level are averaged over about 0.1 eV, so beside a steep edge they take in its tail.", "The empty d shell of Ca is projected on for the shares, and not for the counts.", "The d shells of Ca and Y are wide enough to take in part of the neighbours' states, so their weight in the filled states and at the Fermi level can be too high."], "caution": "Some of these results are doubtful; see the notes after them.", "values": {"filled_shells": {"Y 4d": {"electrons_per_atom": 2.9, "centre_eV": -2.11, "lower_mark_eV": -6.8, "upper_mark_eV": -0.3}, "Zn 3d": {"electrons_per_atom": 10.0, "centre_eV": -7.7, "lower_mark_eV": -8.4, "upper_mark_eV": -7.1}}, "states_at_the_fermi_level_per_eV_per_atom": 0.3, "mean_states_per_eV_per_atom_in_ranges_from_the_fermi_level": {"−1.5 to 0 eV": 0.37, "−0.3 to 0 eV": 0.31, "0 to 0.3 eV": 0.28, "0 to 1.5 eV": 0.26}, "shares_at_the_fermi_level_percent": {"Y 4d": 25, "Ca 3d": 14, "Zn 3d": 2, "the rest": 59}, "states_at_the_fermi_level_per_eV_per_atom_of_its_element": {"Ca 3d": 0.5, "Y 4d": 0.9, "Zn 3d": 0.007}}, "structure": {"cell": {"a": 4.155, "b": 5.29, "c": 9.158}, "sites": [["Ca", "1a", 0, 0, 0], ["Y", "1g", 0, 0.5, 0.5], ["Zn", "1d", 0.5, 0, 0.5], ["Zn", "1f", 0.5, 0.5, 0], ["Zn", "2q", 0, 0, 0.3316], ["Zn", "2r", 0, 0.5, 0.1656], ["Zn", "4v", 0.5, 0.2545, 0.2556]], "relaxed_in": "r²SCAN", "starting_structure": "a calculated one from the Alexandria database"}, "ground_state": {"method": "r²SCAN", "program": "our DFT code", "energy_above_hull_meV_per_atom": 0, "magnetic_order": "none"}, "notes_on_the_results": {"notes": ["Within 1.5 eV of the Fermi level the density of states, per eV and atom and averaged over about 0.1 eV, is highest (0.49) at −0.65 eV. Within 1.5 eV of the Fermi level it is lowest (0.21) at +0.95 eV.", "The rest of the states lies in shells that aren't named, such as most elements' outer s, or in no orbital, as between the atoms. At the Fermi level it is so large that the named shells are a poor description. Most metals' empty p shells aren't projected on, so their neighbours' counts and shares take in part of that weight."]}, "run_times": {"this_property": ["Our DFT code, r²SCAN single point with density of states, 2 runs (12 atoms, 252 k-points, 1,456-point k-mesh for the density of states): 27 to 29 s each on 16 vCPUs (AMD EPYC).", "Of these, the runs added for the analysis of the shells (methods run: r²SCAN) used 7.2 vCPU-minutes.", "Of these, the runs added for the analysis of the Fermi level (methods run: r²SCAN) used 7.7 vCPU-minutes.", "A calculation may also rest on runs that weren't added for it."]}}